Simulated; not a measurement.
{"formula": "BaSr2ZnO4", "space_group": "Cmcm", "property": "electric field gradients and quadrupole couplings", "method": {"name": "r²SCAN", "program": "dft", "known_error": "In our tests on 74 crystals, 83 quadrupole couplings of various elements lay typically 10% from the measured ones, and within 25% four times in five, though small ones can be far off."}, "notes": ["The gradients are for atoms at rest. Vzz is the tensor's principal value of largest size. A coupling is the size of eQVzz/h, for the isotope's tabulated quadrupole moment Q (Stone, IAEA, INDC(NDS)-0833, 2021). A site's number counts its element's sites in the structure's order.", "The remaining notes are on the crystal's structure and ground state.", "The gap in r²SCAN is typically 20 to 30% too narrow, by our tests."], "values": {"sites": {"Ba": {"Vzz_1e21_V_per_m2": -4.42, "asymmetry": 0.09, "isotope": "137Ba", "quadrupole_coupling_size_MHz": 25.2, "highest_NQR_line_MHz": 12.6}, "Sr": {"Vzz_1e21_V_per_m2": 1.47, "asymmetry": 0.22, "isotope": "87Sr", "quadrupole_coupling_size_MHz": 10.8, "highest_NQR_line_MHz": 1.8}, "Zn": {"Vzz_1e21_V_per_m2": -3.71, "asymmetry": 0.35, "Vzz_axis": "along c", "isotope": "67Zn", "quadrupole_coupling_size_MHz": 10.9, "highest_NQR_line_MHz": 3.21}, "O1": {"Vzz_1e21_V_per_m2": 4.63, "asymmetry": 0.1, "isotope": "17O", "quadrupole_coupling_size_MHz": 2.87, "highest_NQR_line_MHz": 0.858}, "O2": {"Vzz_1e21_V_per_m2": 7.09, "asymmetry": 0.67, "isotope": "17O", "quadrupole_coupling_size_MHz": 4.39, "highest_NQR_line_MHz": 1.23}, "O3": {"Vzz_1e21_V_per_m2": 4.28, "asymmetry": 0.07, "isotope": "17O", "quadrupole_coupling_size_MHz": 2.65, "highest_NQR_line_MHz": 0.794}}}, "structure": {"cell": {"a": 3.58, "b": 12.109, "c": 12.345}, "sites": [["Ba", "4c", 0, 0.1059, 0.25], ["Sr", "8f", 0, 0.369, 0.0459], ["Zn", "4c", 0, 0.8335, 0.25], ["O", "4a", 0, 0, 0], ["O", "4c", 0, 0.4218, 0.25], ["O", "8f", 0, 0.2658, 0.6264]], "relaxed_in": "r²SCAN", "starting_structure": "a calculated one from the Alexandria database"}, "ground_state": {"method": "r²SCAN", "program": "dft", "energy_above_hull_meV_per_atom": 23, "magnetic_order": "none"}, "run_times": {"this_property": ["r²SCAN single point with electric field gradients (16 atoms, 225 k-points): 47 s on 4 vCPUs (Intel Xeon)."]}}